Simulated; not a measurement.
{"material": "amorphous Ge₄₀Te₃₈Se₂₂", "family": "selector and phase-change alloys", "design": {"base": "Ge", "second": "Se", "second_percent": 22, "third": "Te", "third_percent": 38, "fourth": null, "fourth_percent": 0}, "nominal_atomic_percent": {"Ge": 40.0, "Se": 22.0, "Te": 38.0}, "method": "One cell of this glass, which learned potentials quenched from the melt and DFT then relaxed. One cell's values scatter about the glass's. The melts were cooled under a load, which was chosen to bring six trial glasses near their measured densities. So fast a quench leaves more disorder than a real glass has, and the composition may really crystallise or unmix. VASP then calculated the cells in r²SCAN+rVV10 at one k-point, without spin. A cell counts as relaxed if no force is over 0.15 eV/Å. A learned potential proposes how the ions follow a strain or a field, and directions in which it slides are pinned. That can leave one cell's modulus a fifth too high. The moduli are Voigt's averages, an upper bound. Neighbours are counted within 0.4 Å of the sum of their covalent radii but not across four-membered rings, and their means are over the atoms. The mean bond length averages each kind of bond's median. The formation energy is from the elements' crystals and molecules, whose runs had their own cutoff and k-meshes, with no correction. The electrons' responses are plain r²SCAN's. The spectrum is of independent electrons on a finer mesh, with the empty bands raised by HSE06's shift. Tauc's line is fitted where α is 100,000 to 400,000 per cm. The index is at 1550 nm, from that spectrum alone. The index leaves out the defects' absorption, below the Tauc gap or under 0.25 eV in r²SCAN. A nearly gapless cell's index can be a fifth from the others'.", "check_against_measurements": {"summary": "Against measurements on chalcogenide films and glasses, this method's mean error, and its root-mean-square error in a change, were: density 3% low and 4% (32 cases, and 1 with no value); Young's modulus 14% low and 20% (32 cases); index 7% high and 11% (18 cases); dielectric constant κ 4% high and 24% (8 cases, and 2 with no value); Tauc gap 22% low and 29% (27 cases). Over amorphous materials of all sorts, they were 1% high and 2% for 50 bond lengths, and 1% high and 13% for 53 coordination numbers. Between like materials the Tauc gap did no better than predicting no change. There were too few cases to judge dielectric constant κ. No formation energy or thermal conductivity was compared.", "properties": {"density": {"bar": "met", "least_change_taken_as_resolved": "10%"}, "Young's modulus": {"bar": "missed, with an error in a change of 20%, against a bar of 13% and 44% for predicting no change", "least_change_taken_as_resolved": "22%"}, "refractive index": {"bar": "missed, with an error in a change of 11%, against a bar of 3.5% and 22% for predicting no change", "least_change_taken_as_resolved": "13%"}, "mean bond length": {"bar": "missed, with an error in a change of 2.7% among films, against a bar of 2% and 22% for predicting no change", "least_change_taken_as_resolved": "4%"}, "mean coordination number": {"bar": "missed, with an error in a change of 13% (15% among films), against a bar of 10% and 69% for predicting no change", "least_change_taken_as_resolved": "17%"}}, "failed": {"Tauc gap, between like materials": "an error in a change of 29%, against a bar of 9% and 24% for predicting no change"}}, "atoms_in_the_cell": {"Ge": 40, "Se": 22, "Te": 38}, "density_g_per_cm3": 5.058, "youngs_modulus_gpa": 23.493, "mean_coordination": 2.7, "mean_bond_length_angstrom": 2.563, "formation_energy_ev_per_atom": -0.033, "refractive_index": 3.725, "tauc_gap_ev": 0.453, "bulk_modulus_gpa": 16.632, "shear_modulus_gpa": 9.289, "hse06_gap_between_levels_at_gamma_ev": 0.91, "failures": ["It gave no response to a field. Its ε∞ was very uneven or far too large, as a level in the gap can make it, and is left out."], "structure_from_the_learned_potential": {"cubic_cell_side_angstrom": 14.549, "positions_angstrom": {"Ge": [[10.744, 8.753, 13.529], [1.316, 9.812, 8.573], [7.294, 14.091, 10.198], [2.322, 14.068, 2.378], [6.948, 7.853, 12.267], [8.707, 2.591, 8.457], [13.551, 7.238, 0.61], [4.764, 9.895, 6.63], [2.673, 0.73, 13.274], [5.671, 1.382, 2.272], [2.16, 2.071, 7.596], [5.332, 6.845, 4.042], [1.107, 12.887, 6.96], [13.599, 13.982, 13.428], [10.925, 4.996, 13.648], [8.853, 12.176, 6.3], [1.565, 12.485, 11.25], [9.231, 1.793, 4.512], [0.577, 7.522, 8.677], [7.537, 5.83, 9.116], [9.702, 0.999, 0.787], [6.791, 10.556, 3.703], [10.288, 5.708, 7.072], [0.415, 4.515, 2.614], [13.346, 6.762, 5.107], [10.14, 12.89, 12.715], [14.158, 0.835, 5.227], [1.763, 11.371, 14.486], [4.382, 11.531, 8.505], [12.448, 9.687, 7.429], [3.775, 4.61, 1.192], [0.91, 4.325, 10.651], [13.127, 3.218, 0.962], [0.625, 4.025, 7.177], [9.164, 2.065, 13.055], [5.901, 2.562, 4.544], [10.344, 9.069, 4.45], [4.185, 8.86, 1.482], [7.602, 10.679, 14.031], [6.379, 2.165, 7.751]], "Se": [[1.493, 11.823, 2.251], [9.289, 0.38, 9.165], [12.751, 7.502, 8.385], [14.378, 11.461, 13.115], [5.775, 10.694, 1.446], [2.457, 9.078, 14.382], [7.846, 5.739, 6.808], [7.794, 0.221, 2.159], [7.324, 8.341, 4.258], [6.695, 0.67, 5.908], [5.79, 9.872, 12.606], [3.299, 12.699, 13.213], [5.372, 11.757, 5.125], [8.807, 4.124, 10.247], [4.629, 13.813, 1.957], [0.098, 6.96, 2.928], [1.281, 0.952, 0.848], [3.466, 8.478, 3.659], [11.903, 5.433, 1.267], [2.63, 2.925, 9.838], [0.688, 0.414, 11.714], [2.969, 13.465, 8.639]], "Te": [[2.108, 10.18, 6.136], [1.473, 6.827, 10.997], [5.322, 2.822, 0.112], [13.057, 12.924, 4.703], [3.19, 9.97, 10.351], [1.749, 5.62, 14.391], [7.601, 13.655, 12.778], [2.876, 4.055, 3.54], [11.934, 9.375, 1.188], [11.932, 14.014, 11.269], [0.851, 3.339, 13.095], [1.776, 6.37, 6.698], [5.435, 1.309, 10.03], [10.614, 2.967, 6.751], [13.365, 4.173, 9.146], [14.288, 0.705, 7.881], [8.445, 7.956, 14.495], [8.489, 4.436, 14.18], [4.762, 3.875, 6.624], [4.967, 5.791, 9.444], [11.416, 1.808, 2.648], [10.097, 10.48, 11.698], [11.149, 13.573, 6.598], [6.895, 11.746, 9.254], [7.884, 4.002, 3.717], [2.228, 0.286, 4.88], [11.788, 2.732, 12.739], [10.736, 6.241, 4.475], [13.813, 11.411, 8.944], [8.317, 8.098, 10.085], [5.274, 5.845, 12.194], [9.836, 9.657, 7.166], [9.109, 11.741, 3.615], [10.802, 13.113, 0.625], [13.679, 3.696, 5.015], [11.842, 6.881, 12.119], [13.131, 9.678, 4.888], [5.54, 6.592, 1.164]]}}, "structure_relaxed_by_dft": {"cubic_cell_side_angstrom": 14.606, "positions_angstrom": {"Ge": [[10.808, 8.866, 13.559], [1.373, 9.803, 8.633], [7.34, 14.242, 10.274], [2.225, 14.094, 2.41], [7.001, 7.99, 12.341], [8.66, 2.656, 8.467], [13.708, 7.295, 0.486], [4.927, 9.848, 6.781], [2.697, 0.719, 13.435], [5.62, 1.348, 2.299], [2.024, 1.954, 7.615], [5.475, 6.839, 4.103], [1.186, 12.9, 7.02], [13.739, 13.956, 13.443], [10.95, 5.094, 13.666], [8.792, 12.142, 6.225], [1.707, 12.426, 11.345], [9.244, 1.828, 4.567], [0.603, 7.503, 8.727], [7.508, 5.884, 9.191], [9.612, 1.026, 0.802], [6.812, 10.584, 3.699], [10.231, 5.842, 7.08], [0.487, 4.633, 2.392], [13.322, 6.74, 4.979], [10.222, 13.105, 12.777], [14.097, 0.812, 5.316], [1.839, 11.328, 14.549], [4.469, 11.531, 8.618], [12.539, 9.608, 7.429], [3.866, 4.653, 1.186], [0.9, 4.284, 10.681], [13.059, 3.243, 0.938], [0.569, 3.973, 7.2], [9.206, 2.122, 13.065], [5.93, 2.499, 4.556], [10.421, 9.119, 4.42], [4.283, 8.865, 1.559], [7.791, 10.89, 13.896], [6.328, 2.176, 7.785]], "Se": [[1.426, 11.833, 2.224], [9.363, 0.511, 9.315], [12.85, 7.395, 8.333], [14.573, 11.375, 13.084], [5.832, 10.691, 1.47], [2.563, 9.038, 14.499], [7.753, 5.761, 6.872], [7.729, 0.18, 2.179], [7.464, 8.39, 4.278], [6.754, 0.649, 5.965], [5.896, 10.057, 12.592], [3.367, 12.71, 13.341], [5.426, 11.713, 5.226], [8.776, 4.165, 10.298], [4.544, 13.84, 2.025], [0.102, 7.064, 2.849], [1.216, 0.987, 0.911], [3.538, 8.428, 3.706], [11.978, 5.562, 1.195], [2.605, 2.911, 9.778], [0.784, 0.416, 11.802], [3.096, 13.477, 8.588]], "Te": [[2.287, 10.126, 6.24], [1.381, 6.811, 11.1], [5.417, 2.824, 0.141], [12.894, 13.062, 4.689], [3.194, 9.983, 10.489], [1.777, 5.623, 14.479], [7.605, 13.73, 12.866], [2.891, 4.032, 3.484], [12.136, 9.461, 1.084], [12.077, 14.097, 11.292], [0.924, 3.258, 13.12], [1.779, 6.272, 6.777], [5.436, 1.351, 10.123], [10.599, 3.04, 6.766], [13.398, 4.077, 9.183], [14.216, 0.546, 7.947], [8.517, 8.09, 14.57], [8.537, 4.466, 14.241], [4.644, 3.744, 6.523], [4.946, 5.94, 9.578], [11.341, 1.914, 2.639], [9.905, 10.672, 11.82], [11.025, 13.611, 6.665], [7.01, 11.951, 9.181], [7.849, 4.011, 3.73], [2.119, 0.286, 4.906], [11.849, 2.789, 12.84], [10.674, 6.306, 4.438], [13.83, 11.31, 9.001], [8.378, 8.132, 10.148], [5.264, 6.018, 12.316], [9.934, 9.626, 7.165], [9.099, 11.823, 3.559], [10.866, 13.249, 0.642], [13.675, 3.776, 5.02], [11.851, 6.985, 12.108], [13.323, 9.663, 4.932], [5.668, 6.613, 1.208]]}}, "run_times": ["melt and quench on a learned NEP in LAMMPS, and an anneal on PET-MAD-S 1.6, 6 runs (100 atoms): 749 to 1,441 s each on 4 vCPUs (AMD EPYC, Intel Xeon).", "r²SCAN+rVV10 relaxation in VASP, 6 runs (100 atoms): 537 to 2,071 s each on 16 vCPUs (AMD EPYC, Intel Xeon).", "r²SCAN response to a field in VASP, 4 runs (100 atoms): 2,436 to 3,221 s each on 16 vCPUs (AMD EPYC).", "r²SCAN+rVV10 force constants in VASP, 4 runs (100 atoms): 408 to 771 s each on 16 vCPUs (AMD EPYC, Intel Xeon).", "r²SCAN+rVV10 elastic constants in VASP, 6 runs (100 atoms): 865 to 1,245 s each on 16 vCPUs (AMD EPYC, Intel Xeon).", "HSE06 levels in VASP, 4 runs (100 atoms): 241 to 401 s each on 16 vCPUs (AMD EPYC).", "r²SCAN optical spectrum in VASP, 4 runs (100 atoms): 371 to 661 s each on 16 vCPUs (AMD EPYC, Intel Xeon)."]}